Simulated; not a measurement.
{"formula": "MgNiIn3", "space_group": "P2_1/m", "property": "optical response and colour of a metal", "method": {"name": "r²SCAN", "program": "dft", "known_error": "In our tests on 21 metals, its reflectance near 633 nm missed the measured one by 4 percentage points in the median, but by 19 to 28 in copper, TiN and AuAl₂, and in an earlier test by 38 in VN."}, "notes": ["The spectrum is that of independent particles, without local fields or spin–orbit coupling. The free electrons' damping isn't calculated, but taken as 0.1 eV. The transitions between bands are smeared by 0.1 eV, and their lifetimes, which would smooth peaks and dips, are left out.", "A reflectance is a flat surface's at normal incidence, and the colour is that of its mirror reflection in daylight. They and ε are means over polarisations. The film is free-standing and has that mean ε, and the sunlight is AM1.5G. The sphere is far smaller than the wavelength, and a value for a range is a mean over photon energy. The dip is the lowest clear local minimum from 390 to 750 nm, and its place is only rough.", "The lowest plasmon is taken as the first energy at which ε₁ rises through zero with an ε₂ under 2, or under 5 if that zero is sharp. The strongest peak of energy loss can lie far higher. Over 8 eV ε₁ often grazes zero, so the plasmon can be many eV wide, and another zero could have counted. Its energy hasn't been tested against measurement."], "values": {"unscreened_plasma_energy_of_free_electrons_eV": 5.04, "least_unscreened_plasma_energy_over_polarisations_eV": 4.27, "polarisation_of_plasmon_and_onset": "in the direction in which the crystal conducts best", "lowest_plasmon_eV": 12.15, "interband_onset_eV": null, "reflectance_percent": {"450 nm": 64, "550 nm": 65, "633 nm": 68, "650 nm": 69}, "permittivity_at_633_nm": {"ε1": -14, "ε2": 26}, "dip_in_reflectance": {"wavelength_nm": 510, "reflectance_percent": 64}, "interband_ε2": {"0.5 eV": 62, "0.75 eV": 58, "1 eV": 65, "1.25 eV": 47, "1.5 eV": 40, "2 eV": 25, "3 eV": 16, "5 eV": 3.8}, "plasmonic_quality_−ε1/ε2_at_633_nm": 0.52, "colour_CIELAB": {"L*": 85, "a*": 2, "b*": 1, "C*": 2}, "sunlight_absorbed_by_an_opaque_piece_percent": 30, "daylight_through_a_10_nm_film_percent": 17, "width_of_hyperbolic_range_eV": 0.0, "absorption_of_a_small_sphere_in_water_um2_per_um3": {"400 to 700 nm": 12, "700 to 1350 nm": 3.1}, "mean_interband_ε2_from_800_to_2500_nm": 53}, "structure": {"cell": {"a": 6.522, "b": 4.182, "c": 7.869, "beta": 104}, "sites": [["Mg", "2e", 0.2253, 0.25, 0.1799], ["Ni", "2e", 0.4785, 0.25, 0.7525], ["In", "2e", 0.0678, 0.25, 0.6811], ["In", "2e", 0.6446, 0.25, 0.4669], ["In", "2e", 0.6846, 0.25, 0.0791]], "relaxed_in": "r²SCAN", "starting_structure": "a calculated one from the Alexandria database"}, "ground_state": {"method": "r²SCAN", "program": "dft", "energy_above_hull_meV_per_atom": 69, "magnetic_order": "none"}, "notes_on_the_results": {"notes": ["The free electrons' plasma energy is 5.04 eV (5.9 along b, 4.9 nearly perpendicular to the ab plane and 4.3 at 4° from a). The plasmon is given for light polarised in the direction in which the crystal conducts best. With the transitions between bands, the lowest plasmon lies at 12.15 eV, where that polarisation's ε₁ rises through zero and ε₂, with the free electrons' part, is 0.33.", "Up to 8 eV, the mean ε₂ of the transitions between bands has a local peak of 65 at 1.0 eV. For light polarised in the direction in which the crystal conducts best, the ε₂ of the transitions between bands is already over 1 at 0.3 eV, the lowest energy that is looked at, so no onset is given. A clear window, in which it stays under 1 just above the plasmon, is looked for only where the plasmon lies under 5 eV.", "At 633 nm, depending on the polarisation, the reflectance runs from 64 to 74%, a contrast of 9 points by the unrounded values.", "The absorption of a small sphere of it in water has no strong, clear peak between 0.5 and 5 eV, but rises to 97 μm² per μm³ by 5 eV. The sphere's plasmon needs ε₁ near −3.5 and a small ε₂.", "From 0.65 eV to 1.03 eV, ε₁ is negative for one polarisation and positive for another. But to count as hyperbolic it has to be larger in size than ε₂ in both, and no such range is 0.05 eV wide. Within that stretch it comes nearest at 0.80 eV, where ε is −33 + 67i along b and 20 + 65i perpendicular to the bc plane."]}, "run_times": {"this_property": ["r²SCAN single point with independent-particle optics (10 atoms, 280 k-points, 140-point k-mesh for the optics, 139 bands, k·p interpolation between the k-points): 1.8 min on 4 vCPUs (AMD EPYC)."]}}